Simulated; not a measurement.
{"what": "the Al 2p, C 1s and O 1s XPS lines at a defect", "defect": "Al in place of Ti", "place": "in the electrode's outer plane at interface 1", "stack": "amorphous HfO₂ between Ti₃AlC(001) electrodes", "series": ["XPS lines: The electrode's outermost Ti site at interface 1, in a stack of amorphous HfO₂ between Ti₃AlC(001) electrodes, by what takes it"], "model": "The clean cell has 285 atoms and an area of 139 Å², with sides of 11.8 and 11.8 Å. It repeats the electrode and the oxide with no vacuum, so it's a shorted capacitor with two interfaces, whose outer planes of metal are 18.5 Å apart. The electrode is 5 atomic planes of cubic antiperovskite Ti₃AlC(001), ending in its planes of Ti and Al, as a stand-in for TiAlC. It has r²SCAN's lattice. The oxide has its exact formula, with no further oxygen for the electrode. So thin a glass lies partly in layers along the electrodes. The learned potential PET-MAD melted the oxide and cooled it over 19 ps to its bulk's density, with springs that kept the electrode whole and the layers from mixing. r²SCAN took the lowest of 3 such stacks, tried 14 local disturbances on it (none of the last round lowered it by over 0.06 eV), and relaxed its atoms and period. It is one model, and a real interface has many structures. A barrier comes from a straight line through the oxide's inner potentials, extended towards the metal, though in a glass they can bend. ", "method": "XPS binding energies by ΔSCF in VASP 6.6.1, with plane waves to 420 eV and PAW potentials, in the meta-GGA r²SCAN, the meta-GGA LAK and the GGA PBEsol, each self-consistent. A binding energy is the total energy with one core electron taken from one atom, less the ground state's, with the atoms held. The valence electrons relax about the hole. The hole is spherical and has no spin, and the other core electrons are frozen, so there are no multiplets, spin–orbit splittings, satellites or widths. The structures were relaxed beforehand in our DFT code's r²SCAN. The runs have the one k-point (¼, ¼, 0), 0.2 eV of Gaussian smearing and no spin. The electron goes to the Fermi level, so the cell stays neutral. The hole's periodic images are removed by this study's own model of a Gaussian charge between grounded plates, with the oxide's calculated optical permittivity. The metal's electrons screen the hole, partly on its own atom, whose gain is counted in the bands within about 1 eV of the Fermi level. Holes are made only in the metal and within about 5.5 Å of it, since in so small a cell a further one and its images can pull the oxide's conduction band down to the Fermi level. The defect has the lowest form that a search found near its site, from starts that were built by rule or proposed by learned potentials. It's named as it was built, and its bonds show what it became. Only a few of the added and near atoms have a hole. Most near ones were picked for a bond to an added atom or for the largest change of their potential in our DFT code, so they aren't typical. The Fermi level sets its charge. Its own images are removed by that model too, with the static permittivity and a charge that is fitted to the far atoms' levels. The PAW files are Al_GW, C, Hf_sv_GW, O and Ti_sv. Where mixing didn't settle, a run went on by direct minimisation, and any error from FEXCP is that first try's.", "known_errors": "Against measurements, this study's HSE06 values (r²SCAN's at metals) were off on average by 0.32 eV (28.4%) in 55 shifts of atoms at interfaces or defects (with the right sign in 50 of the 51 of 0.3 eV or more), 0.33 eV (12.1%) in 16 shifts between layers (with the right sign in 16 of the 16 of 0.3 eV or more) and 0.42 eV (42% of a typical shift of 1 eV) in 38 lines counted from another element's or from a metal's Fermi level. Our marks are 25% with nine right signs in ten for each of the first two groups, and 0.5 eV for the third. By those, the first misses. Without GeO₂'s values, whose miss led us to change Ge's PAW file, the first group was 0.29 eV (26.6%) off, and the first misses. 49 more measured values have no calculated one. A measured peak's assignment to a bonding is itself often inferred, and some were measured on another shell, as Ga's and Ge's 3d. Of the shifts in the first two groups, O's 12 were 0.50 eV (32.1%) off. As a test of the frozen core, HSE06's shifts between gas molecules were set against all-electron ΔSCF in PySCF: Al 2p was, on average over 2 shifts, 0.15 eV (12%) off; C 1s was, on average over 6 shifts, 0.09 eV (2%) off, mostly too large; O 1s was, on average over 15 shifts, 0.02 eV (1%) off. The oxide's binding energies include this model's interface dipole, and are probably too high: against 18 measurements, such stacks' barriers for electrons in our DFT code's HSE06 were 0.8 eV off on average (25%) with oxidised interfaces and 1.3 eV (42%) with stoichiometric ones, mostly too low. In r²SCAN, in two stacks on Ru, a 4 × 4 mesh of k-points lowered the metal's line by 0.12 to 0.13 eV, which can be most of a metal atom's shift, and six of the oxide's by up to 0.06 eV (6% of a shift of 1 eV). In four stacks, twice the area moved eight of the oxide's lines by −0.07 to +0.12 eV. It raised most those whose hole draws part of an electron into the oxide, as happens where the barrier is low. ", "notes": ["With spin, our DFT code's r²SCAN gives some of the clean stack's atoms moments of up to 0.6 μB, which these runs lack."], "conventions": "A shift is positive where the binding energy is higher, and counts from a layer's mean line in the clean stack: Al 2p and C 1s from that of the electrode and O 1s from that of the amorphous HfO₂. A mean line is that of the layer's regular inner atoms, with their mean initial state and the mean screening of up to three of them. In the oxide they are those 3 to 5.5 Å from the metal, which screens them more than it would a thick film, and so unevenly that this zero is uncertain by a few tenths of an eV. A shift's initial-state part is that of the core's Kohn–Sham level in the ground state, and its final-state part is the rest, which comes from how the hole is screened. Each binding energy is calculated as a difference from the same line in a gas, and put on an absolute scale by the measured Al 2p at 79.33 eV in Al(C₅H₇O₂)₃ (as given in Schaaf, Lawrence Berkeley Laboratory preprint LBL-4176, 1975, on an old scale that is probably about 0.2 eV low), C 1s at 290.91 eV in CH₄ (as given in Huang, J. Chem. Theory Comput., 20, 7990, 2024) and O 1s at 539.9 eV in H₂O (as given in Huang, J. Chem. Theory Comput., 20, 7990, 2024). A shift uses no measured value. Bader charges are our DFT code's, in r²SCAN, without the hole. Atoms keep their numbers in the clean stack. A depth counts from the plane that divides two layers, which an interface's own atoms can lie on either side of. Added atoms follow the last. A change is an atom's binding energy with the defect, less its own in the clean stack. Places in Å count from the defect's centre, with z across the layers.", "mean_lines_of_the_clean_stack": [{"line": "Al 2p", "layer": "electrode", "inner_atoms": 8, "of_which_a_hole_counts_in_the_mean": 1, "shift_eV": "the zero", "Al 2p binding energy from the Fermi level, eV": {"r²SCAN": 72.15, "LAK": 72.19, "PBEsol": 72.46}, "standard_deviation_of_their_initial_state_shifts_in_PBEsol_eV": 0.05}, {"line": "C 1s", "layer": "electrode", "inner_atoms": 16, "of_which_a_hole_counts_in_the_mean": 1, "shift_eV": "the zero", "C 1s binding energy from the Fermi level, eV": {"r²SCAN": 282.1, "LAK": 282.11, "PBEsol": 282.45}, "standard_deviation_of_their_initial_state_shifts_in_PBEsol_eV": 0.03}, {"line": "O 1s", "layer": "amorphous HfO₂", "inner_atoms": 40, "of_which_a_hole_counts_in_the_mean": 3, "shift_eV": "the zero", "O 1s binding energy from the Fermi level, eV": {"r²SCAN": 531.42, "LAK": 531.39, "PBEsol": 531.46}, "standard_deviation_of_their_initial_state_shifts_in_PBEsol_eV": 0.31, "part of the line that is screening by the other layers, in the continuum model, eV": -0.3}], "the_same_atoms_in_the_clean_stack": [{"atom": "C64", "place": "2.0 Å into the electrode from the electrode's outer plane at interface 1", "bonds_angstrom": {"Ti72": 2.06, "Ti63": 2.073, "Ti44": 2.081, "Ti84": 2.091, "Ti65": 2.096, "Ti62": 2.107}, "bader_charge": -2.35, "C 1s shift, eV": {"r²SCAN": -0.02, "LAK": -0.01, "PBEsol": -0.02}, "parts_of_PBEsol's_shift_eV": {"initial_state": -0.04, "final_state": 0.02}, "C 1s binding energy from the Fermi level, eV": {"r²SCAN": 282.08, "LAK": 282.1, "PBEsol": 282.43}}, {"atom": "Al89", "place": "in the electrode's outer plane at interface 1", "bonds_angstrom": {"Ti90": 2.638, "Ti88": 2.72, "Ti82": 2.733, "Ti84": 2.801, "Ti69": 2.807, "Ti72": 2.813, "Ti62": 2.824, "Ti71": 2.835, "Hf113": 3.124}, "bader_charge": -1.26, "Al 2p shift, eV": {"r²SCAN": -0.56, "LAK": -0.6, "PBEsol": -0.5}, "parts_of_PBEsol's_shift_eV": {"initial_state": -0.41, "final_state": -0.09}, "Al 2p binding energy from the Fermi level, eV": {"r²SCAN": 71.6, "LAK": 71.59, "PBEsol": 71.96}}, {"atom": "O185", "place": "2.1 Å into the amorphous HfO₂ from the electrode's outer plane at interface 1", "bonds_angstrom": {"Ti84": 1.998, "Hf154": 2.08, "Hf228": 2.084}, "bond_angles_degrees": [112, 117, 129], "bader_charge": -1.39, "O 1s shift, eV": {"r²SCAN": -0.17, "LAK": -0.15, "PBEsol": -0.19}, "parts_of_PBEsol's_shift_eV": {"initial_state": 0.14, "final_state": -0.33}, "O 1s binding energy from the Fermi level, eV": {"r²SCAN": 531.26, "LAK": 531.24, "PBEsol": 531.28}, "its_gain_of_electrons_with_the_hole_in_r²SCAN": 0.0}], "with_the_defect": [{"place": "in the electrode's outer plane at interface 1", "new_bonds_angstrom": {"C64–Al286": 2.07, "Al89–Al286": 2.83, "O185–Al286": 1.87}, "atoms_with_a_hole": [{"atom": "Al286", "which": "added", "place": "in the electrode's outer plane at interface 1", "bonds_angstrom": {"O185": 1.873, "C64": 2.071, "Al89": 2.826}, "bond_angles_degrees": [90, 96, 174], "bader_charge": 1.44, "Al 2p shift, eV": {"r²SCAN": 1.57, "LAK": 1.54, "PBEsol": 1.42}, "parts_of_PBEsol's_shift_eV": {"initial_state": 1.3, "final_state": 0.12}, "Al 2p binding energy from the Fermi level, eV": {"r²SCAN": 73.72, "LAK": 73.73, "PBEsol": 73.87}}, {"atom": "C64", "which": "bonded to the added Al", "place": "1.9 Å into the electrode from the electrode's outer plane at interface 1", "bonds_angstrom": {"Ti72": 2.059, "Ti63": 2.071, "Al286": 2.071, "Ti44": 2.087, "Ti65": 2.093, "Ti62": 2.099}, "bader_charge": -2.56, "C 1s shift, eV": {"r²SCAN": 0.07, "LAK": 0.07, "PBEsol": 0.05}, "parts_of_PBEsol's_shift_eV": {"initial_state": 0.07, "final_state": -0.02}, "C 1s binding energy from the Fermi level, eV": {"r²SCAN": 282.16, "LAK": 282.18, "PBEsol": 282.5}, "change_eV": {"r²SCAN": 0.09, "LAK": 0.08, "PBEsol": 0.07}, "parts_of_PBEsol's_change_eV": {"initial_state": 0.1, "final_state": -0.03}}, {"atom": "Al89", "which": "bonded to the added Al", "place": "in the electrode's outer plane at interface 1", "bonds_angstrom": {"Ti90": 2.638, "Ti88": 2.711, "Ti82": 2.742, "Ti69": 2.805, "Ti72": 2.808, "Ti62": 2.808, "Al286": 2.826, "Ti71": 2.836, "Hf113": 3.124}, "bader_charge": -1.19, "Al 2p shift, eV": {"r²SCAN": -0.46, "LAK": -0.5, "PBEsol": -0.41}, "parts_of_PBEsol's_shift_eV": {"initial_state": -0.32, "final_state": -0.09}, "Al 2p binding energy from the Fermi level, eV": {"r²SCAN": 71.69, "LAK": 71.69, "PBEsol": 72.04}, "change_eV": {"r²SCAN": 0.1, "LAK": 0.1, "PBEsol": 0.09}, "parts_of_PBEsol's_change_eV": {"initial_state": 0.09, "final_state": 0.0}}, {"atom": "O185", "which": "bonded to the added Al", "place": "2.0 Å into the amorphous HfO₂ from the electrode's outer plane at interface 1", "bonds_angstrom": {"Al286": 1.873, "Hf228": 2.105, "Hf154": 2.109}, "bond_angles_degrees": [110, 113, 135], "bader_charge": -1.53, "O 1s shift, eV": {"r²SCAN": -0.01, "LAK": -0.02, "PBEsol": -0.02}, "parts_of_PBEsol's_shift_eV": {"initial_state": 0.13, "final_state": -0.15}, "O 1s binding energy from the Fermi level, eV": {"r²SCAN": 531.42, "LAK": 531.37, "PBEsol": 531.44}, "its_gain_of_electrons_with_the_hole_in_r²SCAN": 0.0, "change_eV": {"r²SCAN": 0.16, "LAK": 0.13, "PBEsol": 0.17}, "parts_of_PBEsol's_change_eV": {"initial_state": -0.01, "final_state": 0.18}}], "near_atoms_angstrom": {"Al286": [0.0, 0.0, 0.0], "O185": [-0.03, 0.0, 1.87], "C64": [0.04, -0.22, -2.06], "Ti72": [-1.42, 1.23, -2.09], "Al89": [0.08, 2.81, -0.32], "Ti62": [1.57, 1.22, -2.1], "Ti65": [-1.45, -1.68, -1.91], "Ti63": [1.48, -1.69, -1.88], "Al83": [3.0, -0.17, -0.07], "Al91": [-2.99, -0.39, -0.08], "Al85": [-0.04, -3.11, -0.04], "Hf154": [-1.4, -1.38, 2.69], "O237": [-0.62, -2.99, 1.68], "O152": [3.17, 0.21, 1.75], "Ti90": [-2.53, 2.66, 0.04], "Hf228": [1.27, 0.68, 3.38], "O140": [-3.25, -1.22, 1.64]}, "PBEsol's initial-state changes of the near atoms' lines, with no hole, eV": {"O185 1s": -0.01, "C64 1s": 0.1, "Ti72 2p": -0.03, "Al89 2p": 0.09, "Ti62 2p": -0.04, "Ti65 2p": -0.08, "Ti63 2p": -0.08, "Al83 2p": -0.03, "Al91 2p": 0.01, "Al85 2p": -0.06, "Hf154 4f": 0.06, "O237 1s": 0.0, "O152 1s": -0.09, "Ti90 2p": 0.0, "Hf228 4f": 0.04, "O140 1s": 0.02}}], "agreement_of_the_functionals_on_the_changes": {"margin": 0.1, "all methods": {"on_each_atom's_sign": {"agree": 1, "disagree": 0, "too_close_to_tell": 2}, "on_each_pair's_order": {"agree": 0, "disagree": 0, "too_close_to_tell": 3}}, "LAK against r²SCAN": {"on_each_atom's_sign": {"agree": 1, "disagree": 0, "too_close_to_tell": 2}, "on_each_pair's_order": {"agree": 0, "disagree": 0, "too_close_to_tell": 3}, "mean_difference": -0.0133, "mean_absolute_difference_as_percent_of_the_mean_size": 11.4, "mean_absolute_difference_in_changes_between_atoms_as_percent_of_their_mean_size": null}, "PBEsol against r²SCAN": {"on_each_atom's_sign": {"agree": 1, "disagree": 0, "too_close_to_tell": 2}, "on_each_pair's_order": {"agree": 0, "disagree": 0, "too_close_to_tell": 3}, "mean_difference": -0.00667, "mean_absolute_difference_as_percent_of_the_mean_size": 11.4, "mean_absolute_difference_in_changes_between_atoms_as_percent_of_their_mean_size": null}}, "median minutes for one hole on 32 CPUs, with each functional starting from the last one's orbitals": {"PBEsol": 24.1, "r²SCAN": 13.3, "LAK": 15.4}, "run_times": ["single points of the ground state in VASP, in PBEsol, then r²SCAN, then LAK, 2 runs (285 atoms): 4,732 to 5,642 s each on 32 vCPUs (AMD EPYC).", "single points with a core hole in VASP, in PBEsol, then r²SCAN, then LAK, 12 runs (285 atoms): 1,966 to 6,890 s each on 32 vCPUs (AMD EPYC, Intel Xeon)."]}